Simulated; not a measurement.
{"formula": "La2CoCu", "space_group": "Amm2", "property": "orbital make-up of the electronic states", "method": {"name": "r²SCAN, with Löwdin's projections of the states", "program": "our DFT code", "known_error": "In our tests on 61 crystals, our DFT code and VASP agreed within 0.05 eV on a centre and 1 point on a share nine times in ten, but another choice of orbitals often changes a share by 10 to 60% of itself, and typically moves a centre by 0.1 eV, or by 0.3 for an early metal's d and 0.7 for a metal's p."}, "notes": ["Our DFT code projects the states on free atoms' orbitals, made orthogonal by Löwdin's method, and our own script averages over energy, so counts and shares are approximate.", "A shell's centre is the mean energy of the middle 80% of its filled states, over all its element's atoms, and its marks are the means around their 10% and 90% points. Its count includes its share of the bonds, so a formally empty shell has one too.", "Energies are from the Fermi level, and states are counted down to −12 eV, or −17 for La 5d. A shell may have gaps between its marks, so its centre is a mean and needn't be a level. Weight in a distant band can pull a mark far out, and the centre too.", "Densities of states are of both spins, and are converged to about 5%, except beside narrow peaks and in dips. Those at the Fermi level are averaged over about 0.1 eV, so beside a steep edge they take in its tail.", "The rest of the states lies in shells that aren't named, such as most elements' outer s, or in no orbital, as between the atoms. Most metals' empty p shells aren't projected on, so their neighbours' counts and shares take in part of that weight.", "The d shell of La is wide enough to take in part of the neighbours' states, so its weight in the filled states and at the Fermi level can be too high.", "The f shell of La is empty in the free atom, so its count is mixed in from other states, and its weight in the filled states and at the Fermi level depends much on the projection.", "The remaining notes are on the crystal's structure and ground state.", "r²SCAN puts the magnetic metals Cr, Fe and Co too low in energy beside many of their compounds, so one that has been made can seem unstable, most of all where that element is among its competing phases.", "r²SCAN can give a metal moments that are too large, or that the real one lacks, and can choose the wrong order."], "values": {"filled_shells": {"La 5d": {"electrons_per_atom": 2.4, "centre_eV": -1.71, "lower_mark_eV": -3.8, "upper_mark_eV": -0.3}, "La 4f": {"electrons_per_atom": 0.2, "centre_eV": -1.35, "lower_mark_eV": -3.4, "upper_mark_eV": -0.2}, "Co 3d": {"electrons_per_atom": 7.8, "centre_eV": -1.78, "lower_mark_eV": -3.0, "upper_mark_eV": -0.8}, "Cu 3d": {"electrons_per_atom": 9.7, "centre_eV": -3.3, "lower_mark_eV": -3.6, "upper_mark_eV": -2.7}}, "states_at_the_fermi_level_per_eV_per_atom": 0.68, "mean_states_per_eV_per_atom_in_ranges_from_the_fermi_level": {"−1.5 to 0 eV": 1.16, "−0.3 to 0 eV": 0.75, "0 to 0.3 eV": 0.76, "0 to 1.5 eV": 1.06}, "shares_at_the_fermi_level_percent": {"La 5d": 60, "Co 3d": 14, "La 4f": 6, "Cu 3d": 2, "the rest": 18}, "states_at_the_fermi_level_per_eV_per_atom_of_its_element": {"La 5d": 0.82, "La 4f": 0.081, "Co 3d": 0.39, "Cu 3d": 0.05}}, "structure": {"cell": {"a": 4.611, "b": 3.833, "c": 10.863}, "sites": [["La", "2a", 0, 0, 0], ["La", "2b", 0.5, 0, 0.2775], ["Co", "2a", 0, 0, 0.713], ["Cu", "2b", 0.5, 0, 0.5729]], "relaxed_in": "r²SCAN", "starting_structure": "a calculated one from the Alexandria database"}, "ground_state": {"method": "r²SCAN", "program": "our DFT code", "energy_above_hull_meV_per_atom": 97, "magnetic_order": "antiferromagnetic"}, "notes_on_the_results": {"notes": ["Within 1.5 eV of the Fermi level the density of states, per eV and atom and averaged over about 0.1 eV, is highest (2.04) at −1.15 eV. It stays above half of that from −1.33 to −0.58 eV. Within 1.5 eV of the Fermi level it is lowest (0.30) at the lower end of that range."]}, "run_times": {"this_property": ["Our DFT code, r²SCAN single point with density of states (8 atoms, 10×10×10 k-mesh, 18×18×18 k-mesh for the density of states, spin-polarised): 5.5 min on 16 vCPUs (Intel Xeon)."]}}